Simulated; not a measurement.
{"formula": "NiPt2Cu2", "space_group": "C2/m", "property": "magnetic ground state among collinear orders", "method": {"name": "r²SCAN", "program": "dft", "known_error": "On metals of V to Ni other than oxides and halides in our tests, it told rightly whether a magnet has a net moment or is an antiferromagnet in 82 of 96, made strong magnets' net moments 14% too large on average, and gave moments to 13 of 22 that have no magnetic order. Its competing phases and elements may have used any of our builds. Put on one zero, their energies agreed within 0.13 meV per atom in nine of ten, but about one magnetic run in fifty ended in another state."}, "notes": ["The moments are spins alone, and a site's is that within a sphere whose radius is about 0.4 of its atom's shortest bond.", "The values with spin–orbit coupling rest on a further run, with no atom moved and the spins started along c. All the others leave it out.", "Moments that are too large can reverse the polarisation's sign, as they do in iron.", "In our tests r²SCAN made most magnetic metals' net moments too large, a few by over half. A weak moment can be several times too large, and even a large one may not be real."], "caution": "Some of these results are doubtful; see the notes after them.", "values": {"magnetic_order": "ferromagnetic", "kind_of_order_is_decided_in_this_method": true, "net_moment_μB_per_formula_unit": 1.16, "magnetisation_T": 0.21, "site_moments_μB": {"Ni": 0.86, "Pt": 0.18}, "spin_polarisation_at_fermi_level_percent": -39, "with_spin_orbit": {"sizes_of_spin_moments_μB": {"Ni": 0.82, "Pt": 0.18}, "net_spin_moment_μB_per_formula_unit": 1.11}, "without_it_on_the_same_k_points": {"sizes_of_spin_moments_μB": {"Ni": 0.87, "Pt": 0.19}, "net_spin_moment_μB_per_formula_unit": 1.2}, "list_of_orders": [{"order": "parallel spins", "energy_meV_per_magnetic_atom": 0}, {"order": "spins opposed in none of the Ni–Ni pairs at 3.79 Å, none at 4.50 Å, all at 4.62 Å and all at 5.77 Å", "energy_meV_per_magnetic_atom": 16.3}, {"order": "spins opposed in none of the Ni–Ni pairs at 3.79 Å, half at 4.50 Å, half at 4.62 Å and all at 5.77 Å", "energy_meV_per_magnetic_atom": 23}, {"order": "spins opposed in none of the Ni–Ni pairs at 3.79 Å, all at 4.50 Å, all at 4.62 Å and none at 5.77 Å", "energy_meV_per_magnetic_atom": 25}, {"order": "spins opposed in all of the Ni–Ni pairs at 3.79 Å, half at 4.50 Å, half at 4.62 Å and all at 5.77 Å", "energy_meV_per_magnetic_atom": 48}]}, "structure": {"cell": {"a": 8.161, "b": 3.786, "c": 5.773, "beta": 133.15}, "sites": [["Ni", "2a", 0, 0, 0], ["Pt", "4i", 0.4048, 0, 0.1982], ["Cu", "4i", 0.1967, 0, 0.5921]], "relaxed_in": "r²SCAN", "starting_structure": "a calculated one from the Alexandria database"}, "ground_state": {"method": "r²SCAN", "program": "dft", "energy_above_hull_meV_per_atom": 47}, "notes_on_the_results": {"notes": ["By their coarse meshes of k-points, the list's energies can be several meV off.", "The polarisation is averaged over about 0.1 eV, and is negative since it favours the minority spin.", "This is the lowest state found from nine collinear starts. The list's distances and energies, per Ni, are from rougher runs with fewer k-points, on the structure relaxed from parallel spins. With the two compared states relaxed and with the full k-points, the best other state lies 18.1 meV per Ni higher. The list leaves out further states, from +34 up."]}}